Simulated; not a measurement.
{"formula": "Pb6(BAs4O16)(AsO4)", "space_group": "P-4", "property": "band gap", "method": {"name": "HSE06, without phonons or spin–orbit coupling, but for the values that name the coupling", "program": "dft", "known_error": "In our tests on 56 compounds of Tl, Pb or Bi, HSE06 without spin–orbit coupling missed the measured gap by 0.5 eV on average, and was usually too wide."}, "notes": ["HSE06's band edges were sought on its k-mesh, at points where the ground state's bands lie at or near their edges, and where its own levels pointed to a narrower gap. So a place that symmetry doesn't fix is usually taken from those bands, and is only rough.", "The change that spin–orbit coupling makes to the gap is from HSE06 made self-consistent with it.", "HSE06's band edges weren't searched for again with the coupling, so its gap with that may really be narrower.", "In our tests on 16 gaps under 4 eV, HSE06 with the coupling was 0.2 eV narrower than measured on average, and it can be 1 eV narrower in an ionic crystal.", "Coordinates of k are in the reciprocal axes of the conventional cell."], "caution": "The crystal's structure or ground state is in some doubt; see the notes after the results.", "structure": {"cell": {"a": 7.226, "c": 9.739}, "sites": [["Pb", "2g", 0, 0.5, 0.5313], ["Pb", "4h", 0.3353, 0.277, 0.8242], ["B", "1a", 0, 0, 0], ["As", "1d", 0.5, 0.5, 0.5], ["As", "4h", 0.226, 0.1975, 0.1979], ["O", "4h", 0.1397, 0.3572, 0.303], ["O", "4h", -0.005, 0.7186, 0.7276], ["O", "4h", 0.0457, 0.1647, 0.0811], ["O", "4h", 0.4187, 0.6735, 0.3999], ["O", "4h", 0.3998, 0.2931, 0.1051]], "relaxed_in": "r²SCAN", "starting_structure": "a calculated one from the Materials Project"}, "values": {"band_gap_eV": 4.46, "gap_type": "indirect", "valence_top_at": "X", "conduction_bottom_at": "near k = (0.5, 0.5, 0.27)", "least_direct_gap_eV": 4.54, "least_direct_gap_at": "M", "band_gap_with_spin_orbit_eV": 4.2, "least_direct_gap_with_spin_orbit_eV": 4.28}, "ground_state": {"method": "r²SCAN", "program": "dft", "energy_above_hull_meV_per_atom": 0, "band_gap_eV": 3.66, "band_gap_with_spin_orbit_eV": 3.41, "magnetic_order": "none"}, "notes_on_the_results": {"notes": ["The remaining notes are on the crystal's structure and ground state.", "The crystal's relaxation moved far from the starting structure.", "The ground state's band edges weren't searched for again with spin–orbit coupling, so its gap with that may be too wide."]}, "run_times": {"this_property": ["HSE06 single point with band energies, 2 runs (32 atoms): 24 s (8 k-points, bands at 1 k-point) and 95 s (18 k-points, bands at 6 k-points) on 16 vCPUs (AMD EPYC).", "HSE06+SOC single point with band energies (32 atoms, 8 k-points, bands at 1 k-point): 99 s on 32 vCPUs (AMD EPYC).", "Together these used 85 vCPU-minutes."]}}